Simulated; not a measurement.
{"material": "amorphous SiO₂/largely crystalline HfO₂ with an oxide layer of Ca", "family": "dipole layers between amorphous silica and largely crystalline hafnia", "design": {"dopant": "Ca", "codopant": null, "share": 50}, "added_cations_1e14_per_cm2": {"Ca": 7.26}, "method": "Learned potentials made this structure. NEP89 quenched the two films, and PET-MAD relaxed them, and then, with every mass set to 25 u, melted the middle of the stack at 5000 K, held it at 3200 K for 4.5 ps, cooled it to 1400 K in 9 ps and then to 100 K, and relaxed it. r²SCAN at 500 eV (PAW, Γ point, dipole correction) then relaxed it for up to 12 steps, towards 0.12 eV/Å. Atoms tagged 0 stayed where the potentials put them, and those tagged 2 moved as one body. The undoped stacks' and crystalline oxides' values were calculated beforehand in the DFT code, with the same PAW files. A threshold shift is the vacuum step of a blank, which is the same stack with a layer of HfO₂, less this stack's.", "check_against_measurements": "This method missed its check: for six elements, differences between mean shifts were 0.32 V off, where 0.25 was allowed and predicting no change gives 0.44. That supports a large change's direction, and not its size. The other quantities are unchecked. No measured shift was compared for Ca.", "limits": "There is no silicon channel, gate metal or fixed charge, and the layer was put at the interface by hand. The potentials have no explicit long-range electrostatics. PET-MAD's energies favour large dipoles more than r²SCAN's do, so it probably exaggerates differences between layers. The slab's free faces can set its gap. The melt's height is fixed by an assumed volume for each oxide, which the added thickness mostly repeats.", "note": "This is one small glass. Its step scatters from glass to glass by 0.6 to 1.2 V, depending on the layer, so only the mean of many is a prediction. A state's shares are as the DFT code divides it among the atoms, and another division would give other shares.", "zero_of_the_shifts": "The blank only adds HfO₂ to HfO₂, which should shift nothing, yet its vacuum step lies 0.26 ± 0.05 V from that of the stack with no layer, for an unknown cause. So the zero of these shifts is unsure by about that much, and those from the blank were mostly more negative than the measured ones.", "threshold_shift_of_all_cells_V": {"mean": -0.842, "standard_error": 0.079, "cells": 128, "mean_from_the_stack_with_no_layer": -0.578}, "r2SCAN": {"vacuum_step_hafnia_less_silica_eV": -0.815, "slab_gap_eV": 4.09, "highest_filled_state_shares": {"O": 0.94, "Si": 0.05, "Hf": 0.0, "Ca": 0.01}, "lowest_empty_state_shares": {"O": 0.55, "Si": 0.01, "Hf": 0.33, "Ca": 0.11}, "threshold_shift_V": -0.183, "largest_force_left_eV_per_angstrom": 0.268, "dopants": {"Ca": {"effective_coordination_number": 4.48, "oxygen_bond_angstrom": 2.348, "share_of_its_oxygens_on_Si": 0.25, "share_of_its_oxygens_on_Hf": 0.75}}, "Si_O_Si_bridges": 45, "oxygens_on_one_Si": 6, "O_O_bonds": 0}, "structure_from_the_learned_potentials": {"cell_angstrom": [10.5, 10.5, 29.0], "elements": "O O Si Si Si Si O Si O O O Si O O O O O O O O Si Si Si Si O O O O O O O Si O O O O O O Si O Si O O O Si Si Si Si O O Si Si Si O O O Si O O O O O O Si Si Si O O O O O O Hf O O O Hf O Hf O O Hf Hf O Hf O O O O Hf O Hf Hf O O O O O O O O O O O O O O O O Hf O O Hf Hf O Hf O O O O Hf Hf Hf O Hf Hf Hf Hf O O O O O O Hf O O O O Hf Hf O O Hf O O O Ca Ca O O O Ca O Ca O Ca Ca Ca Ca", "tags": "0100001111100111010100100100001000100110110110111110111110110001001100001121112222212221222111221122212121111112122221121212122112112221121121211111111111111111", "positions_angstrom": [[1.488, 1.186, 7.092], [3.948, 1.13, 10.496], [5.208, 3.607, 6.436], [2.001, 6.512, 8.657], [0.108, 1.765, 7.787], [2.524, 10.424, 6.866], [10.098, 3.644, 11.36], [7.949, 0.918, 11.971], [2.827, 4.044, 12.013], [3.206, 1.536, 13.037], [7.404, 2.39, 12.232], [10.142, 4.735, 8.086], [2.964, 9.984, 8.385], [7.871, 8.307, 10.713], [2.726, 9.631, 11.513], [7.557, 0.015, 13.254], [0.076, 7.246, 5.293], [9.384, 8.47, 12.937], [6.92, 10.474, 6.305], [4.982, 10.343, 12.685], [5.449, 0.636, 6.639], [6.545, 5.991, 6.578], [4.209, 4.926, 11.838], [3.738, 6.014, 6.301], [5.057, 3.62, 8.053], [6.61, 3.684, 9.993], [7.717, 6.801, 5.822], [5.443, 2.107, 5.959], [2.614, 6.814, 5.468], [1.752, 9.341, 5.934], [2.253, 7.284, 10.069], [5.653, 4.68, 9.116], [9.348, 0.839, 7.277], [1.266, 7.563, 7.661], [5.348, 9.378, 9.868], [9.539, 5.99, 7.266], [3.376, 6.123, 7.886], [1.674, 7.692, 12.685], [9.215, 4.946, 10.92], [9.103, 8.836, 6.407], [3.665, 0.418, 11.946], [10.425, 1.77, 9.385], [10.342, 3.314, 7.306], [9.583, 1.047, 11.859], [6.775, 3.714, 11.602], [9.23, 7.217, 6.222], [2.137, 2.702, 12.567], [6.07, 10.343, 13.958], [4.572, 5.219, 10.232], [9.096, 4.683, 9.33], [10.461, 2.111, 10.953], [4.172, 0.146, 9.264], [1.678, 8.314, 11.221], [7.855, 4.914, 11.805], [9.785, 6.423, 11.315], [0.18, 8.776, 10.699], [9.342, 8.063, 11.397], [7.96, 9.428, 8.502], [1.495, 1.878, 11.317], [7.357, 0.374, 10.595], [6.523, 4.466, 6.01], [3.907, 4.44, 5.873], [3.986, 0.092, 6.119], [7.018, 9.456, 9.861], [1.427, 7.761, 6.044], [8.323, 10.082, 7.075], [5.386, 3.908, 12.355], [4.192, 6.154, 12.799], [5.176, 6.732, 6.111], [1.083, 5.178, 8.697], [6.45, 5.825, 8.228], [5.37, 0.556, 8.258], [9.26, 8.428, 17.18], [9.32, 1.57, 15.26], [7.541, 4.219, 21.885], [1.892, 10.378, 15.438], [7.496, 10.473, 19.02], [2.267, 5.218, 20.029], [7.542, 8.0, 23.264], [0.546, 6.753, 21.683], [4.041, 4.224, 21.895], [5.792, 5.335, 22.168], [4.039, 8.003, 23.27], [3.236, 7.57, 15.505], [5.792, 0.091, 22.177], [0.541, 4.224, 21.894], [9.291, 1.454, 23.657], [9.477, 10.45, 17.618], [2.29, 1.459, 23.664], [4.041, 2.755, 23.288], [5.791, 1.456, 23.654], [0.939, 6.755, 19.274], [7.592, 6.505, 19.623], [0.788, 2.038, 18.788], [2.291, 9.151, 23.701], [2.291, 3.903, 23.708], [2.101, 3.276, 16.137], [2.36, 0.162, 20.017], [9.288, 3.899, 23.706], [0.544, 9.478, 21.884], [4.034, 1.506, 21.701], [0.664, 8.682, 18.335], [2.29, 6.708, 23.648], [1.006, 2.864, 13.663], [7.54, 1.501, 21.699], [9.614, 3.563, 17.179], [9.941, 6.488, 17.741], [7.62, 4.954, 18.349], [7.836, 7.155, 16.372], [5.92, 3.752, 18.001], [8.095, 8.353, 19.008], [4.029, 6.754, 21.684], [7.606, 1.539, 16.284], [0.543, 8.001, 23.269], [5.793, 9.147, 23.696], [2.291, 0.097, 22.182], [7.541, 9.474, 21.878], [7.418, 1.958, 18.371], [3.535, 9.733, 17.552], [4.039, 9.478, 21.885], [2.02, 8.729, 16.488], [0.541, 2.754, 23.289], [3.94, 9.427, 19.472], [9.292, 6.704, 23.636], [0.42, 0.199, 19.131], [9.291, 5.335, 22.168], [2.291, 5.341, 22.173], [3.966, 6.287, 19.289], [5.722, 10.396, 19.979], [5.794, 3.901, 23.707], [6.872, 3.488, 16.269], [7.04, 10.12, 17.09], [5.789, 6.707, 23.635], [0.543, 1.506, 21.702], [7.541, 2.752, 23.285], [2.671, 7.889, 19.836], [9.214, 0.324, 20.113], [9.29, 9.144, 23.694], [9.374, 5.645, 20.096], [8.715, 5.29, 16.627], [9.293, 0.091, 22.177], [5.202, 7.845, 18.921], [7.539, 6.747, 21.681], [0.246, 3.127, 15.53], [5.981, 1.067, 15.042], [4.418, 2.5, 18.148], [4.736, 5.328, 17.587], [2.798, 2.573, 19.737], [9.334, 3.163, 19.296], [2.263, 6.485, 17.802], [0.079, 8.36, 15.635], [5.761, 8.924, 14.58], [3.892, 8.117, 13.427], [9.976, 4.96, 15.05], [3.103, 5.334, 16.063], [5.764, 5.378, 20.032], [10.392, 10.249, 14.144], [0.01, 6.798, 13.825], [3.469, 1.385, 16.217], [5.696, 8.205, 16.616]]}, "structure_after_r2SCAN": {"cell_angstrom": [10.5, 10.5, 29.0], "elements": "O O Si Si Si Si O Si O O O Si O O O O O O O O Si Si Si Si O O O O O O O Si O O O O O O Si O Si O O O Si Si Si Si O O Si Si Si O O O Si O O O O O O Si Si Si O O O O O O Hf O O O Hf O Hf O O Hf Hf O Hf O O O O Hf O Hf Hf O O O O O O O O O O O O O O O O Hf O O Hf Hf O Hf O O O O Hf Hf Hf O Hf Hf Hf Hf O O O O O O Hf O O O O Hf Hf O O Hf O O O Ca Ca O O O Ca O Ca O Ca Ca Ca Ca", "tags": "0100001111100111010100100100001000100110110110111110111110110001001100001121112222212221222111221122212121111112122221121212122112112221121121211111111111111111", "positions_angstrom": [[1.488, 1.186, 7.092], [3.924, 1.022, 10.57], [5.208, 3.607, 6.436], [2.001, 6.512, 8.657], [0.108, 1.765, 7.787], [2.524, 10.424, 6.866], [10.208, 3.656, 11.295], [7.88, 0.903, 11.922], [2.96, 3.95, 11.884], [3.204, 1.472, 13.079], [7.225, 2.324, 12.277], [10.142, 4.735, 8.086], [2.964, 9.984, 8.385], [7.843, 8.33, 10.738], [2.668, 9.538, 11.652], [7.549, -0.179, 13.069], [0.076, 7.246, 5.293], [9.216, 8.035, 13.054], [6.92, 10.474, 6.305], [4.941, 10.226, 12.821], [5.449, 0.636, 6.639], [6.545, 5.991, 6.578], [4.201, 5.016, 11.756], [3.738, 6.014, 6.301], [5.057, 3.62, 8.053], [6.584, 3.711, 10.048], [7.717, 6.801, 5.822], [5.443, 2.107, 5.959], [2.614, 6.814, 5.468], [1.752, 9.341, 5.934], [2.14, 7.268, 10.103], [5.653, 4.68, 9.116], [9.348, 0.839, 7.277], [1.266, 7.563, 7.661], [5.334, 9.363, 9.845], [9.539, 5.99, 7.266], [3.376, 6.123, 7.886], [1.479, 7.641, 12.804], [9.239, 4.879, 10.848], [9.103, 8.836, 6.407], [3.661, 0.303, 12.031], [10.498, 1.741, 9.38], [10.342, 3.314, 7.306], [9.494, 1.115, 11.788], [6.768, 3.729, 11.658], [9.23, 7.217, 6.222], [2.222, 2.691, 12.546], [6.183, 10.04, 13.944], [4.55, 5.232, 10.157], [9.049, 4.59, 9.277], [10.48, 2.09, 10.944], [4.172, 0.146, 9.264], [1.611, 8.243, 11.324], [7.97, 4.807, 11.851], [9.785, 6.374, 11.133], [0.101, 8.8, 10.912], [9.263, 7.954, 11.458], [7.96, 9.428, 8.502], [1.478, 1.812, 11.398], [7.306, 0.42, 10.51], [6.523, 4.466, 6.01], [3.907, 4.44, 5.873], [3.986, 0.092, 6.119], [7.0, 9.46, 9.85], [1.427, 7.761, 6.044], [8.323, 10.082, 7.075], [5.455, 4.185, 12.428], [3.97, 6.35, 12.5], [5.176, 6.732, 6.111], [1.083, 5.178, 8.697], [6.45, 5.825, 8.228], [5.37, 0.556, 8.258], [9.217, 7.942, 17.168], [9.593, 0.994, 15.032], [7.607, 3.705, 21.882], [2.187, 9.512, 15.192], [7.52, 9.871, 19.053], [2.326, 4.72, 20.003], [7.608, 7.486, 23.261], [0.612, 6.239, 21.68], [4.107, 3.71, 21.892], [5.858, 4.821, 22.165], [4.105, 7.488, 23.267], [3.428, 6.957, 15.622], [5.858, -0.423, 22.174], [0.607, 3.71, 21.891], [9.357, 0.94, 23.654], [9.656, 10.056, 17.481], [2.356, 0.944, 23.661], [4.107, 2.24, 23.285], [5.857, 0.942, 23.651], [0.922, 6.232, 19.301], [7.735, 5.92, 19.613], [0.8, 1.582, 18.841], [2.357, 8.637, 23.698], [2.357, 3.389, 23.704], [2.065, 2.578, 16.196], [2.384, -0.331, 20.026], [9.354, 3.385, 23.703], [0.61, 8.964, 21.881], [4.1, 0.991, 21.698], [0.563, 8.131, 18.394], [2.356, 6.194, 23.645], [1.18, 3.116, 13.665], [7.606, 0.987, 21.696], [9.418, 2.744, 17.002], [9.78, 5.934, 17.834], [7.646, 4.266, 18.431], [7.804, 6.554, 16.34], [5.964, 3.043, 17.926], [8.138, 7.811, 19.05], [4.095, 6.24, 21.681], [8.008, 1.024, 16.331], [0.609, 7.487, 23.266], [5.859, 8.633, 23.693], [2.357, -0.417, 22.179], [7.607, 8.96, 21.875], [7.434, 1.342, 18.371], [3.304, 9.297, 17.604], [4.106, 8.964, 21.881], [2.073, 8.034, 16.54], [0.607, 2.24, 23.286], [3.926, 8.908, 19.459], [9.358, 6.19, 23.633], [0.474, -0.285, 19.091], [9.357, 4.82, 22.165], [2.357, 4.827, 22.17], [4.045, 5.774, 19.326], [5.757, 9.81, 19.962], [5.86, 3.386, 23.704], [6.948, 2.963, 16.238], [7.358, 9.404, 17.081], [5.855, 6.193, 23.632], [0.609, 0.992, 21.699], [7.607, 2.238, 23.282], [2.686, 7.36, 19.826], [9.259, -0.236, 20.073], [9.356, 8.63, 23.691], [9.482, 5.038, 20.112], [8.625, 4.719, 16.644], [9.359, -0.423, 22.174], [5.078, 7.37, 18.685], [7.606, 6.233, 21.677], [0.277, 2.64, 15.444], [6.293, 0.609, 15.172], [4.466, 1.784, 18.095], [4.668, 4.6, 17.723], [2.838, 2.06, 19.698], [9.326, 2.612, 19.291], [2.127, 6.001, 17.724], [0.113, 7.767, 15.682], [5.838, 8.592, 14.486], [3.713, 8.07, 13.646], [10.009, 4.541, 15.213], [3.059, 4.716, 16.183], [5.862, 5.049, 20.074], [10.648, 9.536, 14.088], [-0.077, 6.283, 13.762], [3.488, 0.745, 16.237], [5.774, 7.617, 16.445]]}, "run_times": ["melt and quench of 2 cells with the learned potential PET-MAD, 64 runs (160 atoms): 2,224 to 5,007 s each on 4 vCPUs (AMD EPYC, Intel Xeon).", "r²SCAN relaxation, 128 runs (160 atoms): 94 to 841 s each on 16 vCPUs (AMD EPYC, Intel Xeon).", "HSE06 single point, 4 runs (160 atoms): 440 to 697 s each on 16 vCPUs (AMD EPYC, Intel Xeon)."]}